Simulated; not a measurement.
{"formula": "SrCa4Te5", "space_group": "I4/mmm", "property": "lattice thermal conductivity", "of": {"temperature_K": 600}, "method": {"name": "the phonons' Boltzmann equation with three-phonon, four-phonon and isotope scattering, and wave-like tunnelling between branches, on forces from r²SCAN+rVV10", "program": "The DFT code, phono3py 4.13 and FourPhonon 1.3, with our own scripts for the force constants", "known_error": "In our test of r²SCAN near 300 K on 44 crystals that are bonded in three dimensions, it lay typically 13% above single crystals' measured values and 50% above polycrystals', and one in ten was off by a factor of 2."}, "notes": ["Sr and Ca are ordered here on sites with like surroundings, over which a real sample may mix them at random. The conductivity is the ordered model's. Scattering by disorder is left out, so the disordered alloy's may be several times lower, above all where it mixes unlike masses.", "The conductivity is a mean over directions, for the perfect lattice as it is at 0 K, whether or not that survives to this temperature.", "The force constants were fitted to the forces in 82 randomly displaced supercells, with Born charges found by perturbation theory with r²SCAN.", "The strongest bonds set the cubic forces' share, which says little of a loosely held atom.", "The carriers' medians are weighted by the heat that each mode carries, and that of the free path needn't be the product of the other two. These medians follow whichever modes still carry the heat, so more scattering can raise them.", "Branches are counted from the lowest at each wavevector.", "The phonons' mesh has 1,014 wavevectors, and a listed mode's share of the heat is that of all its equivalent wavevectors together. The modes nearest Γ also stand for the longer waves that the mesh misses, so their shares, and those of the lowest frequencies, depend on the mesh. The four-phonon rates are sampled at random, so the lifetime and share of a mode that is scattered mostly that way can be far off.", "Tunnelling between branches is in the conductivity, and is left out of the shares of the heat and of the medians.", "An element's sites are numbered in the order in which the structure lists them.", "Wavevectors q are in the reciprocal axes of the conventional cell.", "The values leave out spin–orbit coupling.", "The remaining notes are on the crystal's structure and ground state.", "The gap in r²SCAN+rVV10 is typically 20 to 30% too narrow, by our tests.", "With spin–orbit coupling a gap in r²SCAN+rVV10 is usually too narrow, so it needn't be nearer the real one than the gap without."], "values": {"conductivity_W_per_m_K": 3.7, "conductivity_by_axis_W_per_m_K": {"a": 4.1, "b": 4.1, "c": 2.8}, "isotopically_pure_conductivity_W_per_m_K": 3.7, "conductivity_in_100_nm_grains_W_per_m_K": 2.4, "conductivity_by_axis_within_one_100_nm_grain_W_per_m_K": {"a": 2.8, "b": 2.8, "c": 1.6}, "frequency_below_which_heat_is_carried_in_100_nm_grains_cm-1": {"50%": 61, "90%": 100}, "percent_of_heat_by_the_lowest_three_branches_in_100_nm_grains": 42, "lattice_thermal_diffusivity_mm2_per_s": 3.0, "isochoric_heat_capacity_MJ_per_m3_K": 1.24, "heat_carriers": {"median_free_path_nm": 23, "median_speed_km_per_s": 1.9, "median_lifetime_ps": 12, "percent_of_heat_capacity_that_carries_half_the_heat": 2.1}, "frequency_below_which_heat_is_carried_cm-1": {"50%": 44, "90%": 91}, "percent_of_heat_by_frequency_cm-1": {"0 to 20": 23, "20 to 40": 23, "40 to 60": 19, "60 to 80": 18, "80 to 100": 10, "100 to 120": 4, "over 120": 3}, "percent_of_heat_by_branch": {"1": 31, "2": 16, "3": 13, "4": 5, "5": 5, "6": 3, "7 to 30": 27}, "modes_that_carry_the_most_heat": [{"branch": 1, "at": "q = (1/13, 0, 0)", "equivalent_wavevectors": 4, "frequency_cm-1": 12, "speed_km_per_s": 2.1, "lifetime_ps": 430, "percent_of_heat": 5.7}, {"branch": 3, "at": "q = (1/13, 0, 1/3)", "equivalent_wavevectors": 8, "frequency_cm-1": 25, "speed_km_per_s": 3.8, "lifetime_ps": 61, "percent_of_heat": 4.3}, {"branch": 1, "at": "q = (1/13, 1/13, 1/3)", "equivalent_wavevectors": 8, "frequency_cm-1": 17, "speed_km_per_s": 1.9, "lifetime_ps": 240, "percent_of_heat": 3.9}, {"branch": 1, "at": "q = (0, 0, 1/3)", "equivalent_wavevectors": 2, "frequency_cm-1": 7, "speed_km_per_s": 2.0, "lifetime_ps": 850, "percent_of_heat": 2.8}, {"branch": 2, "at": "q = (0, 0, 1/3)", "equivalent_wavevectors": 2, "frequency_cm-1": 7, "speed_km_per_s": 2.0, "lifetime_ps": 850, "percent_of_heat": 2.8}, {"branch": 1, "at": "q = (1/13, 1/13, 0)", "equivalent_wavevectors": 4, "frequency_cm-1": 16, "speed_km_per_s": 1.9, "lifetime_ps": 280, "percent_of_heat": 2.5}, {"branch": 2, "at": "q = (1/13, 1/13, 0)", "equivalent_wavevectors": 4, "frequency_cm-1": 16, "speed_km_per_s": 1.9, "lifetime_ps": 230, "percent_of_heat": 2.1}, {"branch": 1, "at": "q = (1/13, 1/13, 2/3)", "equivalent_wavevectors": 8, "frequency_cm-1": 21, "speed_km_per_s": 1.9, "lifetime_ps": 160, "percent_of_heat": 2.1}], "heat_capacity_weighted_anharmonic_linewidth_percent_of_frequency": 3.8, "that_linewidth_without_four_phonon_scattering_percent": 2.1, "cubic_forces_at_classical_thermal_displacements_percent_of_harmonic": 28, "four_phonon_percent_of_heat_carrying_phonons_scattering": 18, "tunnelling_percent_of_conductivity": 6}, "structure": {"cell": {"a": 4.542, "c": 32.041}, "sites": [["Sr", "2a", 0, 0, 0], ["Ca", "4e", 0, 0, 0.2011], ["Ca", "4e", 0, 0, 0.3987], ["Te", "2b", 0, 0, 0.5], ["Te", "4e", 0, 0, 0.1026], ["Te", "4e", 0, 0, 0.2997]], "relaxed_in": "r²SCAN+rVV10", "starting_structure": "a calculated one from the Alexandria database"}, "ground_state": {"method": "r²SCAN+rVV10", "program": "dft", "energy_above_hull_meV_per_atom": 11, "magnetic_order": "none"}, "notes_on_the_results": {"notes": ["The conductivity would be 25% higher without four-phonon scattering, and 1% lower in the relaxation-time approximation.", "Our own correction for the longest sound waves, which phono3py's mesh samples poorly, gives 8% of the conductivity.", "The grains' walls are taken to scatter every phonon. The conductivity in grains includes 0.23 W/(m K) of tunnelling, which was calculated again with the walls' scattering added to the modes' widths. The values by axis within one grain include tunnelling.", "Tunnelling isn't calculated again for the mean values without four-phonon scattering and with one isotope of each element, but is held at 0.23 W/(m K).", "By the fitted force constants, the lowest optical mode at Γ is 36 cm⁻¹, moving the atoms mostly perpendicular to c, with 67% of its kinetic energy on Te (36% on Te3 and 31% on Te1), 22% on Sr and 11% on Ca (11% on Ca1); and the lowest mode of the waves that double the cell, at the zone-boundary point q = (0, 0, 1), is 21 cm⁻¹, moving the atoms mostly perpendicular to c, with 68% of its kinetic energy on Te (33% on Te2 and 30% on Te1), 21% on Sr and 12% on Ca (10% on Ca2). Under 40 cm⁻¹ the fit can be off by tens of cm⁻¹, and can hide a weak instability. A mode can be low because its atoms are heavy, so these shares needn't show which atom is held most loosely.", "A separate calculation of its harmonic spectrum, by frozen waves, found no imaginary mode at its own wavevectors."]}, "run_times": {"this_property": ["Drawing of randomly displaced supercells: 1 s on 4 vCPUs (AMD EPYC).", "r²SCAN+rVV10 single point, 86 runs: from 8 s (30 atoms, 6 k-points) to 46 s (50 atoms, 18 k-points) on 16 vCPUs, summing to 19 min.", "r²SCAN DFPT permittivity and Born charges with their ground state (10 atoms, 49 k-points, further k-points of its own for the field's response): 31 s on 16 vCPUs (AMD EPYC).", "phono3py and FourPhonon, phonon Boltzmann transport with three-phonon scattering and randomly sampled four-phonon processes, after a fit of force constants to given forces (10 atoms, 1,014 three-phonon q-points): 5.5 min on 16 vCPUs (AMD EPYC).", "Together these used 6.6 vCPU-hours."]}}